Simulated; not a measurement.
{"formula": "CuGe2P3", "space_group": "Cc", "property": "lattice thermal conductivity", "of": {"temperature_K": 600}, "method": {"name": "the phonons' Boltzmann equation with three-phonon, four-phonon and isotope scattering, and wave-like tunnelling between branches, on forces from r²SCAN", "program": "The DFT code, phono3py 4.13 and FourPhonon 1.3, with our own scripts for the force constants", "known_error": "In our test of r²SCAN near 300 K on 44 crystals that are bonded in three dimensions, it lay typically 13% above single crystals' measured values and 50% above polycrystals', and one in ten was off by a factor of 2."}, "notes": ["The conductivity is a mean over directions, for the perfect lattice as it is at 0 K, whether or not that survives to this temperature.", "The force constants were fitted to the forces in 142 randomly displaced supercells, with Born charges found by perturbation theory with r²SCAN.", "The strongest bonds set the cubic forces' share, which says little of a loosely held atom.", "The carriers' medians are weighted by the heat that each mode carries, and that of the free path needn't be the product of the other two. These medians follow whichever modes still carry the heat, so more scattering can raise them.", "Branches are counted from the lowest at each wavevector.", "The phonons' mesh has 810 wavevectors, and a listed mode's share of the heat is that of all its equivalent wavevectors together. The modes nearest Γ also stand for the longer waves that the mesh misses, so their shares, and those of the lowest frequencies, depend on the mesh. The four-phonon rates are sampled at random, so the lifetime and share of a mode that is scattered mostly that way can be far off.", "Tunnelling between branches is in the conductivity, and is left out of the shares of the heat and of the medians.", "This cell is nearly made up of copies of a smaller one, whose branches it folds together, so tunnelling's share isn't settled. In our test, on structures that a learned potential relaxed and with its forces, practically pure MgO, Si and AlN in cells of 16 to 64 atoms got 11 to 25% less conductivity than in their own cells, and up to 22% of it counted as tunnelling, against under 1%.", "The crystal is taken as perfectly ordered, and any mixing of its elements on one kind of site, as in a solid solution, would usually lower the conductivity, and greatly if their masses differ widely.", "An element's sites are numbered in the order in which the structure lists them.", "Wavevectors q are in the reciprocal axes of the conventional cell."], "caution": "The crystal's structure or ground state is in some doubt; see the notes after the results.", "structure": {"cell": {"a": 6.535, "b": 11.348, "c": 6.549, "beta": 109.2}, "sites": [["Cu", "4a", 0, 0.0843, 0], ["Ge", "4a", 0.0035, 0.2477, 0.4945], ["Ge", "4a", 0.4824, 0.0823, 0.493], ["P", "4a", 0.1103, 0.078, 0.3638], ["P", "4a", 0.1195, 0.2469, 0.8781], ["P", "4a", 0.1354, 0.4179, 0.3748]], "relaxed_in": "r²SCAN", "starting_structure": "a calculated one from the Alexandria database"}, "values": {"conductivity_W_per_m_K": 17, "conductivity_by_axis_W_per_m_K": {"a": 18, "b": 16, "c": 17}, "isotopically_pure_conductivity_W_per_m_K": 17, "conductivity_in_100_nm_grains_W_per_m_K": 7.8, "conductivity_by_axis_within_one_100_nm_grain_W_per_m_K": {"a": 8.2, "b": 7.5, "c": 7.8}, "frequency_below_which_heat_is_carried_in_100_nm_grains_cm-1": {"50%": 81, "90%": 131}, "percent_of_heat_by_the_lowest_three_branches_in_100_nm_grains": 66, "lattice_thermal_diffusivity_mm2_per_s": 8.1, "isochoric_heat_capacity_MJ_per_m3_K": 2.09, "heat_carriers": {"median_free_path_nm": 130, "median_speed_km_per_s": 3.1, "median_lifetime_ps": 38, "percent_of_heat_capacity_that_carries_half_the_heat": 1.1}, "frequency_below_which_heat_is_carried_cm-1": {"50%": 64, "90%": 106}, "percent_of_heat_by_frequency_cm-1": {"0 to 20": 5, "20 to 40": 16, "40 to 60": 24, "60 to 80": 25, "80 to 100": 17, "100 to 120": 6, "120 to 140": 3, "over 140": 4}, "percent_of_heat_by_branch": {"1": 32, "2": 27, "3": 22, "4": 5, "5": 4, "6": 2, "7 to 36": 9}, "modes_that_carry_the_most_heat": [{"branch": 3, "at": "q = (1/9, 0, −1/9)", "equivalent_wavevectors": 2, "frequency_cm-1": 40, "speed_km_per_s": 5.7, "lifetime_ps": 140, "percent_of_heat": 2.3}, {"branch": 1, "at": "q = (0, 1/5, 0)", "equivalent_wavevectors": 2, "frequency_cm-1": 18, "speed_km_per_s": 3.0, "lifetime_ps": 440, "percent_of_heat": 1.9}, {"branch": 3, "at": "q = (1/9, 1/5, 0)", "equivalent_wavevectors": 4, "frequency_cm-1": 51, "speed_km_per_s": 6.0, "lifetime_ps": 60, "percent_of_heat": 1.8}, {"branch": 3, "at": "q = (0, 1/5, 0)", "equivalent_wavevectors": 2, "frequency_cm-1": 37, "speed_km_per_s": 6.2, "lifetime_ps": 87, "percent_of_heat": 1.7}, {"branch": 3, "at": "q = (0, 1/5, 1/9)", "equivalent_wavevectors": 4, "frequency_cm-1": 51, "speed_km_per_s": 5.9, "lifetime_ps": 55, "percent_of_heat": 1.6}, {"branch": 3, "at": "q = (0, 0, 1/9)", "equivalent_wavevectors": 2, "frequency_cm-1": 39, "speed_km_per_s": 6.4, "lifetime_ps": 73, "percent_of_heat": 1.5}, {"branch": 3, "at": "q = (1/9, 0, 0)", "equivalent_wavevectors": 2, "frequency_cm-1": 39, "speed_km_per_s": 6.5, "lifetime_ps": 70, "percent_of_heat": 1.4}, {"branch": 1, "at": "q = (0, 1/5, 1/9)", "equivalent_wavevectors": 4, "frequency_cm-1": 28, "speed_km_per_s": 3.8, "lifetime_ps": 110, "percent_of_heat": 1.4}], "heat_capacity_weighted_anharmonic_linewidth_percent_of_frequency": 1.6, "cubic_forces_at_classical_thermal_displacements_percent_of_harmonic": 22, "four_phonon_percent_of_heat_carrying_phonons_scattering": 17, "tunnelling_percent_of_conductivity": null}, "ground_state": {"method": "r²SCAN", "program": "dft", "energy_above_hull_meV_per_atom": 0, "magnetic_order": "none"}, "notes_on_the_results": {"notes": ["The conductivity would be 23% higher without four-phonon scattering, and 1% lower in the relaxation-time approximation.", "Our own correction for the longest sound waves, which phono3py's mesh samples poorly, gives 11% of the conductivity.", "The grains' walls are taken to scatter every phonon. The conductivity in grains includes 0.30 W/(m K) of tunnelling, which was calculated again with the walls' scattering added to the modes' widths. The values by axis within one grain include tunnelling.", "By the fitted force constants, the lowest optical mode at Γ is 82 cm⁻¹, moving the atoms mostly along b, with 43% of its kinetic energy on Ge (22% on Ge1 and 21% on Ge2), 31% on Cu and 27% on P (11% on P1); and the lowest mode of the waves that double the cell, at q = (0, 0, 1/2), is 66 cm⁻¹, with 46% of its kinetic energy on Ge (23% on Ge1 and 23% on Ge2), 28% on P and 26% on Cu. A mode can be low because its atoms are heavy, so these shares needn't show which atom is held most loosely.", "A separate calculation of its harmonic spectrum, by frozen waves, found no imaginary mode at its own wavevectors.", "The remaining notes are on the crystal's structure and ground state.", "In r²SCAN, a gap as narrow as this crystal's is often half the real one, or less."]}, "run_times": {"this_property": ["Drawing of randomly displaced supercells: 1 s on 4 vCPUs (AMD EPYC).", "r²SCAN single point, 146 runs: from 12 s (36 atoms, 24 k-points) to 50 s (60 atoms, 24 k-points) on 16 vCPUs, summing to 62 min.", "r²SCAN DFPT permittivity and Born charges with their ground state (12 atoms, 192 k-points, 1,300-point k-mesh for the density and further k-points of its own for the field's response): 7.4 min on 16 vCPUs (AMD EPYC).", "phono3py and FourPhonon, phonon Boltzmann transport with three-phonon scattering and randomly sampled four-phonon processes, after a fit of force constants to given forces (12 atoms, 810 three-phonon q-points): 9.4 min on 16 vCPUs (AMD EPYC).", "Together these used 21 vCPU-hours."]}}